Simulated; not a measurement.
{"formula": "LiIn2AsSe2", "space_group": "I-4m2", "property": "orbital make-up of the electronic states", "method": {"name": "r²SCAN+rVV10, with Löwdin's projections of the states", "program": "our DFT code", "known_error": "In our tests on 61 crystals, our DFT code and VASP agreed within 0.05 eV on a centre and 1 point on a share nine times in ten, but another choice of orbitals often changes a share by 10 to 60% of itself, and typically moves a centre by 0.1 eV, or by 0.3 for an early metal's d and 0.7 for a metal's p."}, "notes": ["Our DFT code projects the states on free atoms' orbitals, made orthogonal by Löwdin's method, and our own script averages over energy, so counts and shares are approximate.", "A shell's centre is the mean energy of the middle 80% of its filled states, over all its element's atoms, and its marks are the means around their 10% and 90% points. Its count includes its share of the bonds, so a formally empty shell has one too.", "Energies are from the valence-band top, and states are counted down to −17 eV. A shell may have gaps between its marks, so its centre is a mean and needn't be a level. Weight in a distant band can pull a mark far out, and the centre too.", "The shares of the highest filled and the lowest empty state are means over any states that are degenerate with them. Those within 0.3 eV can differ, since a flatter band nearby can outweigh that state.", "The rest of the states lies in shells that aren't named, such as most elements' outer s, or in no orbital, as between the atoms. Most metals' empty p shells aren't projected on, so their neighbours' counts and shares take in part of that weight.", "These states are calculated without spin–orbit coupling, which would split In 5p and Se 4p."], "caution": "The crystal's structure or ground state is in some doubt; see the notes after the results.", "values": {"filled_shells": {"In 5s": {"electrons_per_atom": 1.0, "centre_eV": -5.6, "lower_mark_eV": -11.4, "upper_mark_eV": -3.4}, "In 5p": {"electrons_per_atom": 1.6, "centre_eV": null, "lower_mark_eV": null, "upper_mark_eV": -1.2}, "As 4s": {"electrons_per_atom": 1.5, "centre_eV": -10.23, "lower_mark_eV": -12.0, "upper_mark_eV": -6.6}, "As 4p": {"electrons_per_atom": 3.8, "centre_eV": -2.18, "lower_mark_eV": -5.2, "upper_mark_eV": -0.5}, "Se 4p": {"electrons_per_atom": 4.8, "centre_eV": -1.91, "lower_mark_eV": -4.1, "upper_mark_eV": -0.7}}, "shares_within_0.3_eV_of_the_valence_band_top_percent": {"Se 4p": 48, "As 4p": 44, "In 5p": 5, "the rest": 2}, "shares_within_0.3_eV_of_the_conduction_band_bottom_percent": {"In 5s": 40, "Se 4p": 21, "As 4s": 7, "In 5p": 4, "As 4p": 3, "the rest": 25}, "shares_of_the_highest_filled_state_percent": {"Se 4p": 50, "As 4p": 45, "In 5p": 4, "the rest": 2}, "shares_of_the_lowest_empty_state_percent": {"In 5s": 43, "Se 4p": 17, "As 4s": 8, "In 5p": 2, "the rest": 30}}, "structure": {"cell": {"a": 4.221, "c": 17.874}, "sites": [["Li", "2a", 0, 0, 0], ["In", "4e", 0, 0, 0.3361], ["As", "2c", 0, 0.5, 0.25], ["Se", "4f", 0, 0.5, 0.5775]], "relaxed_in": "r²SCAN+rVV10", "starting_structure": "a calculated one, made by putting other elements into a structure from the Materials Project or the Crystallography Open Database and relaxing it with the learned potential PET-OMat"}, "ground_state": {"method": "r²SCAN+rVV10", "program": "our DFT code", "energy_above_hull_meV_per_atom": 8, "magnetic_order": "none"}, "notes_on_the_results": {"notes": ["Part of In 5p lies far down, among the s bands, which pull its lower mark down to −11.7 eV, and can pull its centre too, which comes out at −4.23 eV, so neither is given as a value.", "The remaining notes are on the crystal's structure and ground state.", "At its size, the gap in r²SCAN+rVV10 is typically 20 to 40% too narrow, by our tests, and can be under half the real one."]}, "run_times": {"this_property": ["Our DFT code, r²SCAN+rVV10 single point with density of states (6 atoms, 6×6×6 k-mesh, 14×14×14 k-mesh for the density of states): 29 s on 16 vCPUs (Intel Xeon)."]}}